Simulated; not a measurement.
{"formula": "Ba3Sc2Bi4", "space_group": "C2/m", "property": "band gap", "method": {"name": "HSE06, without phonons or spin–orbit coupling, but for the values that name the coupling", "program": "dft", "known_error": "In our tests on 27 semiconductors to which it gave under 1 eV, HSE06 missed the measured gap by 0.2 eV on average."}, "notes": ["HSE06's band edges were sought on its k-mesh, at points where the ground state's bands lie at or near their edges, and where its own levels pointed to a narrower gap. So a place that symmetry doesn't fix is usually taken from those bands, and is only rough.", "The change that spin–orbit coupling makes to the gap is from HSE06 made self-consistent with it.", "The gap with the coupling is the one to compare with measurement.", "In our tests on 16 gaps under 4 eV, HSE06 with the coupling was 0.2 eV narrower than measured on average, and it can be 1 eV narrower in an ionic crystal.", "Coordinates of k are in the reciprocal axes of the conventional cell."], "caution": "Some of these results are doubtful; see the notes after them.", "structure": {"cell": {"a": 18.274, "b": 4.812, "c": 8.53, "beta": 111.4}, "sites": [["Ba", "2a", 0, 0, 0], ["Ba", "4i", 0.1249, 0, 0.5463], ["Sc", "4i", 0.3258, 0, 0.0173], ["Bi", "4i", 0.217, 0, 0.2052], ["Bi", "4i", 0.4772, 0, 0.2719]], "relaxed_in": "r²SCAN+rVV10", "starting_structure": "a calculated one from the Alexandria database"}, "values": {"band_gap_eV": 0.19, "gap_type": "indirect", "valence_top_at": "near k = (1, 0.11, 0)", "conduction_bottom_at": "near k = (0.5, 0.33, −0.5)", "least_direct_gap_eV": 0.45, "least_direct_gap_at": "zone-boundary point k = (1, 0, 0)", "band_gap_with_spin_orbit_eV": 0.11, "least_direct_gap_with_spin_orbit_eV": 0.31}, "ground_state": {"method": "r²SCAN+rVV10", "program": "dft", "energy_above_hull_meV_per_atom": 67, "band_gap_eV": 0.0, "band_gap_with_spin_orbit_eV": 0.0, "magnetic_order": "none"}, "notes_on_the_results": {"notes": ["In so narrow a gap the coupling may have inverted the bands, which this calculation doesn't check.", "The remaining notes are on the crystal's structure and ground state.", "The ground state's bands, in r²SCAN+rVV10, touch or overlap only slightly, and that functional can close a real gap.", "Spin–orbit coupling takes the ground state's density of states at the Fermi level from 0.19 to 0.26 per eV per atom."]}, "run_times": {"this_property": ["HSE06 single point with band energies, 6 runs (9 atoms): from 16 s (15 k-points, bands at 11 k-points) to 33 s (48 k-points, bands at 5 k-points) on 16 vCPUs (AMD EPYC), summing to 2.5 min.", "HSE06+SOC single point with band energies, 2 runs (9 atoms, 30 k-points): 1.8 min (bands at 3 k-points) and 1.9 min (bands at 5 k-points) on 32 vCPUs (AMD EPYC).", "Together these used 2.6 vCPU-hours."]}}